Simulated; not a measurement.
{"reaction": "Mo(thd)3 → Mo(thd)2 + thd", "what": "Loss of thd from tris(2,2,6,6-tetramethyl-3,5-heptanedionato)molybdenum as a radical, in the gas", "ligands": {"thd": "2,2,6,6-tetramethyl-3,5-heptanedionato"}, "about": "Each species is calculated as one uncharged molecule in vacuum, in its lowest form found, whatever its form in a real solid, liquid or vapour. Molecules are chosen to fill series, and some have never been made.", "series": ["Loss of thd from M(thd)3 as a radical, in the gas", "Loss of X from MoX3 as a radical, in the gas"], "method": {"program": "The DFT code, in Gaussian basis sets, with all electrons and scalar relativity (X2C).", "structures": "Shapes, conformers and spins were searched with the learned potential OrbMol-v2. The lowest few of each spin were then relaxed in PBE0-D3(BJ), which also gave the harmonic vibrations. That used x2c-TZVPPall on C and H, and the energies' basis on other atoms.", "energies": "Single points on those structures, each with a search for lower electronic states, in x2c-TZVPPall (quadruple zeta from K on) with added diffuse functions, and with no counterpoise correction. Open shells are unrestricted, and so is a singlet where that lowers it. Each species has the spin that is lowest in ωB97M-V, which is the main method. ωB97M(2) is a double hybrid. Its second-order term can fail badly for a partly filled d shell, above all in the first row.", "thermal_terms": "An ideal gas at 1 bar, of rigid rotors with PBE0-D3(BJ)'s unscaled harmonic vibrations. The entropy of modes under about 100 cm⁻¹ is damped by Grimme's formula. Only one conformer counts, so entropies and free energies of floppy molecules are rough. All the methods share these terms, and the spin–orbit shift.", "charges_and_bond_orders": "Intrinsic charges and spin populations come from the DFT code's own form of intrinsic atomic orbitals, and bond orders are Wiberg–Mayer indices in similar orbitals.", "spin_orbit_coupling": "Its shift is that of self-consistent two-component PBE0, in a triple-zeta basis with spin–orbit core potentials on heavy atoms. A light degenerate radical has its first-order lowering instead, and a free F, Cl or Br atom has its hydride's shift plus that lowering (an atom's from the DFT code's built-in PBE atom)."}, "check_against_measurements": "This reaction counts as unchecked, as the check had too few cases like it. On 30 measured transition metals' bond enthalpies (nearly all to F, Cl or methyl, and none of them to Zr or Hf), ωB97M-V is off by a mean of 18 kJ/mol (4.8%), and passes the marks that were set beforehand.", "check_of_the_search": "Of 139 random reactions that were searched again, with 2.5 times the effort and other random starts, 0 of 263 species and 2 of 32 saddles came out over 4 kJ/mol lower. The largest fall in a barrier was 41 kJ/mol (13%). The reaction enthalpies moved by a mean of 0.1 kJ/mol (0.04%). That leaves out 1 whose repeat hadn't ended.", "products_less_reactants": {"enthalpy_at_298_K_kJ_per_mol": {"ωB97M-V": 429.1, "PBE0-D3(BJ)": 411.0, "r²SCAN-D4": 427.7, "ωB97M(2)": 437.2}, "agreement": "The 4 values agree on its sign. They span 26 kJ/mol, or 6% of ωB97M-V's.", "its_parts_kJ_per_mol": {"ωB97M-V electronic energy": 440.0, "spin–orbit shift": -0.2, "PBE0-D3(BJ) zero-point energy": -12.7, "heating to 298 K": 1.9}, "PBE0-D3(BJ)_entropy_at_298_K_J_per_mol_K": 234, "ωB97M-V_Gibbs_energy_at_1_bar_kJ_per_mol": {"298 K": 359, "500 K": 311, "700 K": 262}, "D3(BJ)_dispersion's_part_of_PBE0's_value_kJ_per_mol": 39.8}, "the_broken_bond_in_PBE0-D3(BJ)": {"ligand": "thd", "binds": "by 2 of its 2 possible donor atoms", "distances_Å": {"Mo–O": [2.058, 2.059]}, "sum_of_those_bonds'_orders": 0.9, "ligand's_intrinsic_charge_e": -0.48, "ligand's_Bader_charge_e": -0.7, "electronic_energy_to_part_the_unrelaxed_fragments_kJ_per_mol": 599, "their_relaxation_afterwards_kJ_per_mol": {"the rest": -129, "the ligand": -48}}, "ceilings_on_the_rate": {"method": "A rough ceiling, as no path was searched: the equilibrium constant, times the rate at which the two products would rejoin if every collision of hard spheres 5 Å across did so, and at most kT/h. A barrier to rejoining, a change of spin or the need to line up makes the real rate lower, perhaps by powers of ten. It's the forward rate alone, in the high-pressure limit, so a small molecule at a reactor's pressure can be far slower, and a surface far faster. The rates aren't checked against measurements, and an error of 10 kJ/mol changes one 8-fold at 300 °C. The methods share their entropies, whose error can be tenfold too, and isn't in the spread.", "200 °C": {"log10_of_the_rate_per_s": {"ωB97M-V": -25.5, "PBE0-D3(BJ)": -23.5, "r²SCAN-D4": -25.3, "ωB97M(2)": -26.4}, "spread_across_methods_in_powers_of_ten": 2.9, "in_ωB97M-V": {"set_by": "the products' parting", "ΔH_kJ_per_mol": 428, "log10_of_the_prefactor_of_exp(−ΔH/RT)_per_s": 21.8}}, "300 °C": {"log10_of_the_rate_per_s": {"ωB97M-V": -17.2, "PBE0-D3(BJ)": -15.6, "r²SCAN-D4": -17.1, "ωB97M(2)": -18.0}, "spread_across_methods_in_powers_of_ten": 2.4, "in_ωB97M-V": {"set_by": "the products' parting", "ΔH_kJ_per_mol": 427, "log10_of_the_prefactor_of_exp(−ΔH/RT)_per_s": 21.7}}, "400 °C": {"log10_of_the_rate_per_s": {"ωB97M-V": -11.4, "PBE0-D3(BJ)": -10.0, "r²SCAN-D4": -11.3, "ωB97M(2)": -12.0}, "spread_across_methods_in_powers_of_ten": 2.0, "in_ωB97M-V": {"set_by": "the products' parting", "ΔH_kJ_per_mol": 426, "log10_of_the_prefactor_of_exp(−ΔH/RT)_per_s": 21.6}}}, "species": [{"species": "Mo(thd)3", "name": "tris(2,2,6,6-tetramethyl-3,5-heptanedionato)molybdenum", "formula": "C33H57MoO6", "spin": "quartet", "⟨S²⟩_in_ωB97M-V": 3.759, "spins_tried": ["doublet", "quartet"], "electronic_energies_of_other_low_spins_over_this_one_kJ_per_mol": {"broken-symmetry doublet (a mixture of spins, with ⟨S²⟩ = 1.63 in ωB97M-V)": {"ωB97M-V": 75.6, "PBE0-D3(BJ)": 71.3, "r²SCAN-D4": 64.5, "ωB97M(2)": 71.9}}, "starts_relaxed": {"by the learned potential": 74, "by DFT, until clearly higher": 4}, "in_PBE0-D3(BJ)": {"bonds_to_the_centre": [{"ligand": "thd", "count": 3, "binds": "by 2 of its 2 possible donor atoms", "distances_Å": {"Mo–O": [2.058, 2.059]}, "sum_of_those_bonds'_orders": 0.9, "ligand's_intrinsic_charge_e": -0.48}], "angles_degrees": {"O–Mo–O": [87, 88, 90, 92, 93, 177, 180]}, "centre's_charge_e": {"intrinsic": 1.43, "Bader": 2.12}, "centre's_intrinsic_spin_population": 2.65, "dipole_moment_D": 0.46, "highest_filled_level_eV": -4.8, "orbital_gap_eV": 3.08, "zero_point_energy_kJ_per_mol": 2226.7, "entropy_at_298_K_J_per_mol_K": 1117, "strongest_harmonic_infrared_bands_[cm⁻¹,km/mol]": [[1456, 415], [1565, 1241], [1603, 1247], [3046, 456], [3121, 470]], "atoms_Å": "Mo 0.000 0.000 0.000; C 2.206 -2.546 -3.327; C 1.253 -1.495 -3.905; C -0.090 -2.152 -4.237; C 1.857 -0.910 -5.174; C 1.005 -0.464 -2.808; O 0.474 -0.950 -1.764; C 1.350 0.880 -2.979; C 1.188 1.893 -2.028; C 1.574 3.338 -2.331; C 2.587 3.777 -1.270; C 0.301 4.181 -2.201; C 2.173 3.538 -3.716; O 0.717 1.726 -0.863; H 1.793 -2.981 -2.417; H 3.176 -2.104 -3.087; H 2.367 -3.343 -4.057; H -0.790 -1.422 -4.651; H -0.537 -2.586 -3.343; H 0.057 -2.941 -4.977; H 2.832 -0.455 -4.988; H 2.000 -1.708 -5.905; H 1.205 -0.161 -5.625; H 1.779 1.160 -3.925; H 2.176 3.651 -0.269; H 2.843 4.829 -1.416; H 3.506 3.191 -1.340; H 0.539 5.237 -2.349; H -0.437 3.890 -2.952; H -0.145 4.055 -1.215; H 3.090 2.960 -3.849; H 2.423 4.592 -3.851; H 1.471 3.262 -4.506; C -4.934 2.546 -0.442; C -3.929 1.582 -1.054; C -4.603 0.229 -1.294; C -3.432 2.148 -2.388; C -2.700 1.336 -0.183; O -1.871 0.520 -0.688; C -2.542 1.976 1.050; C -1.468 1.797 1.927; C -1.401 2.536 3.260; C -1.295 1.485 4.369; C -0.127 3.388 3.240; C -2.601 3.433 3.528; O -0.474 1.038 1.713; H -5.325 2.177 0.509; H -5.780 2.665 -1.123; H -4.502 3.535 -0.278; H -4.970 -0.196 -0.357; H -3.903 -0.477 -1.739; H -5.454 0.353 -1.967; H -2.950 3.118 -2.245; H -4.274 2.284 -3.071; H -2.711 1.473 -2.848; H -3.322 2.648 1.359; H -0.436 0.836 4.201; H -1.180 1.978 5.337; H -2.193 0.865 4.407; H 0.749 2.765 3.061; H -0.176 4.145 2.454; H -0.007 3.898 4.198; H -2.700 4.216 2.774; H -3.533 2.865 3.562; H -2.477 3.921 4.497; C 4.203 -3.026 2.052; C 3.746 -1.701 1.456; C 4.093 -0.564 2.421; C 4.462 -1.474 0.121; C 2.247 -1.633 1.182; O 1.866 -0.524 0.698; C 1.407 -2.718 1.451; C 0.022 -2.741 1.259; C -0.806 -3.976 1.601; C -1.873 -3.554 2.614; C -1.484 -4.436 0.306; C 0.011 -5.124 2.177; O -0.663 -1.779 0.795; H 3.998 -3.864 1.384; H 5.281 -2.992 2.219; H 3.725 -3.224 3.014; H 5.171 -0.540 2.594; H 3.781 0.396 2.011; H 3.596 -0.704 3.384; H 4.235 -2.276 -0.585; H 5.542 -1.453 0.277; H 4.153 -0.529 -0.325; H 1.862 -3.603 1.857; H -2.476 -2.737 2.220; H -1.415 -3.223 3.549; H -2.528 -4.399 2.836; H -2.132 -5.291 0.511; H -0.743 -4.740 -0.437; H -2.085 -3.633 -0.119; H 0.506 -4.843 3.109; H -0.652 -5.964 2.394; H 0.769 -5.476 1.474"}}, {"species": "Mo(thd)2", "name": "bis(2,2,6,6-tetramethyl-3,5-heptanedionato)molybdenum", "formula": "C22H38MoO4", "spin": "quintet", "⟨S²⟩_in_ωB97M-V": 6.008, "spins_tried": ["singlet", "triplet", "quintet"], "electronic_energies_of_other_low_spins_over_this_one_kJ_per_mol": {"broken-symmetry triplet (a mixture of spins, with ⟨S²⟩ = 2.41 in ωB97M-V)": {"ωB97M-V": 72.3, "PBE0-D3(BJ)": 56.8, "r²SCAN-D4": 39.9, "ωB97M(2)": 61.6}, "broken-symmetry singlet (a mixture of spins, with ⟨S²⟩ = 1.28 in ωB97M-V)": {"ωB97M-V": 89.4, "PBE0-D3(BJ)": 79.4, "r²SCAN-D4": 52.9, "ωB97M(2)": 78.7}}, "starts_relaxed": {"by the learned potential": 114, "by DFT, until clearly higher": 7}, "in_PBE0-D3(BJ)": {"bonds_to_the_centre": [{"ligand": "thd", "count": 2, "binds": "by 2 of its 2 possible donor atoms", "distances_Å": {"Mo–O": [2.072, 2.072]}, "sum_of_those_bonds'_orders": 0.88, "ligand's_intrinsic_charge_e": -0.52}], "angles_degrees": {"O–Mo–O": [86, 94, 180]}, "centre's_charge_e": {"intrinsic": 1.04, "Bader": 1.5}, "centre's_intrinsic_spin_population": 3.77, "dipole_moment_D": 0.0, "highest_filled_level_eV": -4.83, "orbital_gap_eV": 3.1, "zero_point_energy_kJ_per_mol": 1483.2, "entropy_at_298_K_J_per_mol_K": 828, "strongest_harmonic_infrared_bands_[cm⁻¹,km/mol]": [[1450, 522], [1565, 969], [1597, 907], [3047, 312], [3121, 318]], "atoms_Å": "Mo 0.000 0.000 0.000; C 1.077 5.329 1.332; C 1.461 4.107 0.509; C 2.892 3.690 0.859; C 1.382 4.454 -0.980; C 0.561 2.897 0.745; O 0.878 1.876 0.060; C -0.508 2.952 1.646; C -1.386 1.902 1.930; C -2.523 2.070 2.934; C -3.834 1.787 2.195; C -2.589 3.455 3.563; C -2.323 1.024 4.034; O -1.329 0.748 1.403; H 1.766 6.145 1.105; H 0.068 5.675 1.100; H 1.139 5.133 2.404; H 3.579 4.513 0.647; H 3.195 2.822 0.274; H 2.980 3.439 1.918; H 0.370 4.759 -1.258; H 2.059 5.281 -1.204; H 1.663 3.597 -1.591; H -0.667 3.881 2.163; H -4.005 2.522 1.405; H -4.672 1.839 2.894; H -3.816 0.795 1.744; H -1.680 3.692 4.119; H -2.751 4.234 2.815; H -3.424 3.492 4.264; H -3.151 1.071 4.745; H -1.395 1.203 4.582; H -2.284 0.021 3.609; C -2.893 -3.689 -0.865; C -1.462 -4.106 -0.512; C -1.077 -5.329 -1.334; C -1.386 -4.454 0.977; C -0.561 -2.897 -0.747; O -0.878 -1.876 -0.061; C 0.508 -2.952 -1.647; C 1.386 -1.902 -1.930; C 2.525 -2.070 -2.933; C 2.327 -1.022 -4.033; C 3.835 -1.788 -2.192; C 2.590 -3.454 -3.563; O 1.328 -0.748 -1.403; H -3.196 -2.821 -0.281; H -2.978 -3.438 -1.925; H -3.580 -4.511 -0.655; H -1.137 -5.133 -2.407; H -0.068 -5.675 -1.101; H -1.766 -6.145 -1.109; H -2.065 -5.280 1.199; H -0.376 -4.759 1.257; H -1.668 -3.596 1.587; H 0.668 -3.880 -2.164; H 2.287 -0.020 -3.607; H 3.156 -1.070 -4.743; H 1.399 -1.201 -4.582; H 3.817 -0.797 -1.741; H 4.005 -2.523 -1.403; H 4.673 -1.840 -2.890; H 2.751 -4.234 -2.815; H 3.427 -3.491 -4.264; H 1.682 -3.691 -4.120"}}, {"species": "thd", "name": "the neutral radical of the 2,2,6,6-tetramethyl-3,5-heptanedionato ligand", "formula": "C11H19O2", "smiles": "CC(C)(C)C(=O)C=C([O])C(C)(C)C", "spin": "doublet", "⟨S²⟩_in_ωB97M-V": 0.768}], "run_times": ["search over shapes, conformers and spins, with the learned potential OrbMol-v2, 3 runs (32 to 97 atoms): 176 to 3,313 s each on 4 vCPUs (AMD EPYC).", "PBE0-D3(BJ) relaxations and vibrations, in the DFT code, 2 runs (65 to 97 atoms): 683 to 780 s each on one H200.", "single points in four functionals, with PBE0's charges and bond orders, in the DFT code, 5 runs (65 to 97 atoms): 56 to 236 s each on one H200.", "PBE0-D3(BJ) relaxations and vibrations, in the DFT code (32 atoms): 229 s on 16 vCPUs (AMD EPYC).", "single points in four functionals, with PBE0's charges and bond orders, in the DFT code (32 atoms): 104 s on 16 vCPUs (AMD EPYC).", "PBE0 single points without and with spin–orbit coupling, in the DFT code, 2 runs (65 to 97 atoms): 395 to 581 s each on 32 vCPUs (AMD EPYC).", "PBE0 single points without and with spin–orbit coupling, in the DFT code (32 atoms): 446 s on 8 vCPUs (AMD EPYC).", "PBE0-D3(BJ) single points of the two unrelaxed fragments, in the DFT code (65 atoms): 91 s on 32 vCPUs (AMD EPYC)."]}